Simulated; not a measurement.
{"molecule": "MnCpF", "what": "How (cyclopentadienyl)fluoromanganese ionises, takes up an electron and breaks into ions, in the gas", "formula": "C5H5FMn", "ligands": {"Cp": "cyclopentadienyl"}, "about": "Each species is calculated as one molecule in vacuum, in its lowest form found. Molecules are chosen to fill series, and some have never been made.", "series": ["The ions of MCpF, in the gas", "The ions of MnFX, in the gas", "The ions of MnCpX, in the gas", "The ions of MnCp₂₋ₙFₙ, in the gas", "Ions by the loss of Cp from MCpF, in the gas", "Ions by the loss of X from MnFX, in the gas", "Ions by the loss of Cp from MnCpX, in the gas", "Ions by the loss of F from MCpF, in the gas", "Ions by the loss of F from MnFX, in the gas", "Ions by the loss of X from MnCpX, in the gas"], "method": {"program": "PySCF 2.15.1, with density fitting. Our own code converges most of its orbitals, by direct minimisation, moves the atoms, and does some of its sums in a faster order.", "structures": "Relaxed in ωB97X-D3(BJ) and def2-TZVP (def2-SVP on C and H past 12 atoms), with core potentials beyond Kr, and with diffuse s and p functions for an anion. Differences of its forces gave the harmonic vibrations. Hirshfeld's charges and spins rest on spherical, spin-restricted Hartree–Fock atoms in their ground configurations, with fractional fillings.", "search": "A neutral's shapes, conformers and spins were searched with the learned potential OrbMol-v2, and then with DFT. Each ion was relaxed in its likely spins, first in def2-SVP, from the neutral's structure, from forms that the potential proposed and, with up to 8 atoms, from stretched and bent ones. It's the lowest form that any start reached, even if its bonds changed. Other isomers weren't searched for, and may lie lower.", "energies": "Differences of single points on those structures, with all electrons and scalar relativity (X2C), in x2c-TZVPPall with diffuse s, p and d functions (on H, x2c-TZVPall with a diffuse s). Each electronic state is the lowest found in ωB97X-D3(BJ), and the other methods start from it. Open shells are unrestricted, and so is a singlet where that was found to lower it. The main method is ωB97M-V, whose VV10 term is added after convergence, and B2GP-PLYP is a double hybrid. Each species has the spin that is lowest in ωB97M-V, unless all three other functionals put another lower. PBE0, and r²SCAN more so, tend to spread a hole or an extra electron too widely, which makes such ions too stable. An anion counts only if it holds its electron, in ωB97M-V and at its own structure, since the energy of one that doesn't depends on the basis.", "CCSD(T)": "On BHandHLYP's determinant of the same state, in x2c-QZVPPall with diffuse s to f functions (on H, x2c-TZVPPall with diffuse s and p). The empty orbitals are cut to the natural ones with fillings over about 10⁻⁴, and MP2 adds the rest. The valence is correlated, with the outer core of groups 1 to 12 and the filled d shell of groups 13 and 14. It isn't extrapolated to a complete basis.", "shared_terms": "Every method's value includes the same spin–orbit shift, from two-component X2C with Boettger's screening, in a split-valence basis, with 30% exact and 70% non-collinear Slater exchange, whose spin part is scaled where a transition metal's spin would otherwise change. In tests that scaling itself lowered a state by up to 0.14 eV (2% of an ionisation energy), and which states had it isn't recorded. The shift can also miss much of a degenerate level's lowering, which matters most in small radicals of heavy metals. Adiabatic values and thresholds are for 0 K, with the same unscaled zero-point energies. Vertical ones have none. An affinity is positive where the anion lies below the neutral.", "neutrals_whose_search_was_refined_in_PBE0-D3(BJ)_in_dft": ["MnCpF", "MnF", "Cp", "MnCp"]}, "checks_against_measurements": ["On 24 measured vertical ionisation energies of transition metals' compounds (d⁰ and d¹⁰ halides and oxides, metallocenes and two carbonyls), ωB97M-V is off by a mean of 0.22 eV (2.3%), which passes the limit of 5% that was set beforehand, as do its trends. It had no case like this one, so this counts as unchecked.", "On 23 measured adiabatic ionisation energies of transition metals' compounds (small oxides, carbonyls, Cp compounds and three monofluorides), ωB97M-V is off by a mean of 0.22 eV (2.9%), which passes the limit of 5% that was set beforehand, as do its trends. It had no case like this one, so this counts as unchecked.", "On 36 measured adiabatic electron affinities of transition metals' compounds (mostly oxides and carbonyls, with only two halides), ωB97M-V is off by a mean of 0.20 eV (9.8%), which passes the limit of 12% that was set beforehand, as do its trends. It had no case like this one, so this counts as unchecked.", "On 14 measured vertical detachment energies (two thirds of them of metal halides' closed-shell anions), ωB97M-V is off by a mean of 0.13 eV (2.7%), but that is too few to judge. It gave no value for 1 more. Its mean signed error is -2.0%, and its largest is 0.22 eV. Its differences between related molecules are 17% off, and 5 of the 5 that are clearly not zero have the right sign. The other methods' mean errors are PBE0-D3(BJ) 11.1% on 14, r²SCAN-D4 15.0% on 14, B2GP-PLYP-D3(BJ) 5.4% on 14, CCSD(T) 1.2% on 14.", "On 16 measured thresholds of dissociative ionisation (of halomethanes, three hydrides and three carbonyls), ωB97M-V is off by a mean of 0.25 eV (2.1%), which passes the limit of 3% that was set beforehand, as do its trends. It had no case like this one, so this counts as unchecked.", "Vertical affinities and the other thresholds have no check of their own."], "check_of_the_search": "120 of these molecules, of up to 25 atoms, were drawn at random and calculated again from other starts, with twice the search. Of 63 main-group ones, 59 kept their ionisation energies and adiabatic affinity within 0.05 eV (about 0.5% of an ionisation energy), and in 1 a value changed by over 0.2 eV or only one search found the ion. Of 57 with a transition metal, 54 kept their ionisation energies and adiabatic affinity within 0.05 eV (about 0.5% of an ionisation energy), and in none a value changed by over 0.2 eV or only one search found the ion.", "check_in_a_second_code": "Psi4 1.11 repeated ωB97M-V's single points for 56 small molecules drawn at random, from its own first guess and with no search for the electronic state. Of 99 adiabatic ionisation energies and affinities, 88 agree within 0.02 eV (about 0.2% of an ionisation energy, or 1% of an affinity), and 9 differ by over 0.1 eV. In 8 of those Psi4's total energies are the higher, as they would be if it stopped in a higher state. The median difference is 0.3 meV. ", "doubts": ["Some of these results are doubtful; see the notes after them."], "ionisation": {"vertical_ionisation_energy": {"eV": {"ωB97M-V": 8.44, "PBE0-D3(BJ)": 8.36, "r²SCAN-D4": 8.12, "B2GP-PLYP-D3(BJ)": 8.61, "CCSD(T)": 8.57}, "agreement": "They agree on its sign, and span 0.49 eV (6% of ωB97M-V's).", "of_which_eV": {"spin–orbit": 0.0}}, "adiabatic_ionisation_energy": {"eV": {"ωB97M-V": 8.21, "PBE0-D3(BJ)": 8.12, "r²SCAN-D4": 7.84, "B2GP-PLYP-D3(BJ)": 8.43, "CCSD(T)": 8.32}, "agreement": "They agree on its sign, and span 0.59 eV (7% of ωB97M-V's).", "of_which_eV": {"zero-point": -0.01, "spin–orbit": 0.0}}, "the_ion's_relaxation_from_the_neutral's_structure_in_ωB97M-V_eV": -0.23, "the_orbital_that_is_emptied_in_ωB97M-V": {"percent_on": {"C 2p": 80, "Mn 3d": 15}, "rms_radius_Å": 1.8, "without_that_electron_it_is_a": "quintet"}}, "attachment": {"vertical_electron_affinity": {"eV": {"ωB97M-V": 0.29, "PBE0-D3(BJ)": 0.14, "r²SCAN-D4": 0.19, "B2GP-PLYP-D3(BJ)": -0.02, "CCSD(T)": 0.15}, "agreement": "They leave its sign open, as one is within 0.05 eV of zero, and span 0.31 eV (107% of ωB97M-V's).", "of_which_eV": {"spin–orbit": 0.0}}, "adiabatic_electron_affinity": {"eV": {"ωB97M-V": 0.15, "PBE0-D3(BJ)": 0.27, "r²SCAN-D4": 0.33, "B2GP-PLYP-D3(BJ)": 0.28, "CCSD(T)": 0.28}, "agreement": "They agree on its sign, and span 0.18 eV (120% of ωB97M-V's).", "of_which_eV": {"zero-point": 0.05, "spin–orbit": 0.0}}, "anion's_vertical_detachment_energy": {"eV": {"ωB97M-V": 1.31, "PBE0-D3(BJ)": 1.42, "r²SCAN-D4": 1.45, "B2GP-PLYP-D3(BJ)": 1.41, "CCSD(T)": 1.52}, "agreement": "They agree on its sign, and span 0.21 eV (16% of ωB97M-V's).", "of_which_eV": {"spin–orbit": 0.0}}, "the_ion's_relaxation_from_the_neutral's_structure_in_ωB97M-V_eV": 0.19, "the_extra_electron's_orbital_in_the_relaxed_anion_in_ωB97M-V": {"percent_on": {"Mn 4s": 65, "F 2p": 5, "beyond the free atoms' filled and partly filled shells": 22}, "rms_radius_Å": 2.2, "without_that_electron_it_is_a": "sextet"}}, "breaking": {"a_threshold_is": "The least energy that an electron has to bring, for two parts at rest in their lowest forms. An ion can appear later than that, since no barrier or rate of breaking is calculated, and attachment happens only at the molecule's resonances, which aren't calculated either. A negative threshold means that the step gives out energy. To break a bond into neutrals or an ion pair, an electron usually has to excite the molecule first, which can take several eV more than the energy given. Only the breaks that are listed were calculated, and another, such as one within a ligand or the loss of H2 or HX, may need less.", "breaks": [{"parts": [{"species": "MnF", "name": "manganese monofluoride", "spins": {"MnF": "septet", "MnF⁺": "sextet", "MnF⁻": "sextet"}, "in_ωB97M-V_eV": {"adiabatic ionisation energy": 7.92, "adiabatic electron affinity": 1.33}}, {"species": "Cp", "name": "cyclopentadienyl radical", "spins": {"Cp": "doublet", "Cp⁺": "triplet", "Cp⁻": "singlet"}, "in_ωB97M-V_eV": {"adiabatic ionisation energy": 8.32, "adiabatic electron affinity": 1.78}}], "thresholds": [{"bond dissociation energy at 0 K": "MnCpF → MnF + Cp", "eV": {"ωB97M-V": 3.35, "PBE0-D3(BJ)": 3.18, "r²SCAN-D4": 3.09, "B2GP-PLYP-D3(BJ)": 3.3, "CCSD(T)": 3.39}, "agreement": "They agree on its sign, and span 0.30 eV (9% of ωB97M-V's).", "of_which_eV": {"zero-point": -0.15, "spin–orbit": 0.0}}, {"dissociative ionisation": "e⁻ + MnCpF → MnF⁺ + Cp + 2 e⁻", "eV": {"ωB97M-V": 11.27, "PBE0-D3(BJ)": 11.24, "r²SCAN-D4": 11.22, "B2GP-PLYP-D3(BJ)": 11.29, "CCSD(T)": 11.44}, "agreement": "They agree on its sign, and span 0.22 eV (2% of ωB97M-V's).", "of_which_eV": {"zero-point": -0.14, "spin–orbit": 0.0}, "dissociation_energy_of_MnCpF⁺_into_these_in_ωB97M-V_eV": 3.06}, {"dissociative ionisation": "e⁻ + MnCpF → MnF + Cp⁺ + 2 e⁻", "eV": {"ωB97M-V": 11.67, "PBE0-D3(BJ)": 11.42, "r²SCAN-D4": 11.29, "B2GP-PLYP-D3(BJ)": 11.48, "CCSD(T)": 11.78}, "agreement": "They agree on its sign, and span 0.49 eV (4% of ωB97M-V's).", "of_which_eV": {"zero-point": -0.07, "spin–orbit": 0.0}, "dissociation_energy_of_MnCpF⁺_into_these_in_ωB97M-V_eV": 3.46}, {"dissociative attachment": "e⁻ + MnCpF → MnF⁻ + Cp", "eV": {"ωB97M-V": 2.01, "PBE0-D3(BJ)": 2.15, "r²SCAN-D4": 2.15, "B2GP-PLYP-D3(BJ)": 2.13, "CCSD(T)": 2.17}, "agreement": "They agree on its sign, and span 0.16 eV (8% of ωB97M-V's).", "of_which_eV": {"zero-point": -0.15, "spin–orbit": 0.0}, "dissociation_energy_of_MnCpF⁻_into_these_in_ωB97M-V_eV": 2.16}, {"dissociative attachment": "e⁻ + MnCpF → MnF + Cp⁻", "eV": {"ωB97M-V": 1.57, "PBE0-D3(BJ)": 1.45, "r²SCAN-D4": 1.4, "B2GP-PLYP-D3(BJ)": 1.46, "CCSD(T)": 1.58}, "agreement": "They agree on its sign, and span 0.18 eV (11% of ωB97M-V's).", "of_which_eV": {"zero-point": -0.14, "spin–orbit": 0.0}, "dissociation_energy_of_MnCpF⁻_into_these_in_ωB97M-V_eV": 1.72}, {"ion pair": "e⁻ + MnCpF → MnF⁺ + Cp⁻ + e⁻", "eV": {"ωB97M-V": 9.49, "PBE0-D3(BJ)": 9.5, "r²SCAN-D4": 9.53, "B2GP-PLYP-D3(BJ)": 9.46, "CCSD(T)": 9.63}, "agreement": "They agree on its sign, and span 0.17 eV (2% of ωB97M-V's).", "of_which_eV": {"zero-point": -0.14, "spin–orbit": 0.0}}]}, {"parts": [{"species": "MnCp", "name": "(cyclopentadienyl)manganese", "spins": {"MnCp": "septet", "MnCp⁺": "sextet", "MnCp⁻": "sextet"}, "in_ωB97M-V_eV": {"adiabatic ionisation energy": 6.61, "adiabatic electron affinity": 0.77}}, {"species": "F", "name": "fluorine atom", "spins": {"F": "doublet", "F⁺": "triplet", "F⁻": "singlet"}, "in_ωB97M-V_eV": {"adiabatic ionisation energy": 17.43, "adiabatic electron affinity": 3.34}}], "thresholds": [{"bond dissociation energy at 0 K": "MnCpF → MnCp + F", "eV": {"ωB97M-V": 5.56, "PBE0-D3(BJ)": 5.32, "r²SCAN-D4": 5.39, "B2GP-PLYP-D3(BJ)": 5.44, "CCSD(T)": 5.47}, "agreement": "They agree on its sign, and span 0.24 eV (4% of ωB97M-V's).", "of_which_eV": {"zero-point": -0.05, "spin–orbit": 0.0}}, {"dissociative ionisation": "e⁻ + MnCpF → MnCp⁺ + F + 2 e⁻", "eV": {"ωB97M-V": 12.17, "PBE0-D3(BJ)": 12.04, "r²SCAN-D4": 12.26, "B2GP-PLYP-D3(BJ)": 12.18, "CCSD(T)": 12.28}, "agreement": "They agree on its sign, and span 0.24 eV (2% of ωB97M-V's).", "of_which_eV": {"zero-point": -0.03, "spin–orbit": 0.0}, "dissociation_energy_of_MnCpF⁺_into_these_in_ωB97M-V_eV": 3.96}, {"dissociative ionisation": "e⁻ + MnCpF → MnCp + F⁺ + 2 e⁻", "eV": {"ωB97M-V": 22.99, "PBE0-D3(BJ)": 22.75, "r²SCAN-D4": 22.91, "B2GP-PLYP-D3(BJ)": 22.81, "CCSD(T)": 22.79}, "agreement": "They agree on its sign, and span 0.24 eV (1% of ωB97M-V's).", "of_which_eV": {"zero-point": -0.05, "spin–orbit": 0.0}, "dissociation_energy_of_MnCpF⁺_into_these_in_ωB97M-V_eV": 14.78}, {"dissociative attachment": "e⁻ + MnCpF → MnCp⁻ + F", "eV": {"ωB97M-V": 4.8, "PBE0-D3(BJ)": 4.8, "r²SCAN-D4": 5.08, "B2GP-PLYP-D3(BJ)": 4.68, "CCSD(T)": 4.84}, "agreement": "They agree on its sign, and span 0.40 eV (8% of ωB97M-V's).", "of_which_eV": {"zero-point": -0.06, "spin–orbit": 0.0}, "dissociation_energy_of_MnCpF⁻_into_these_in_ωB97M-V_eV": 4.95}, {"dissociative attachment": "e⁻ + MnCpF → MnCp + F⁻", "eV": {"ωB97M-V": 2.23, "PBE0-D3(BJ)": 2.1, "r²SCAN-D4": 2.1, "B2GP-PLYP-D3(BJ)": 2.09, "CCSD(T)": 2.13}, "agreement": "They agree on its sign, and span 0.14 eV (6% of ωB97M-V's).", "of_which_eV": {"zero-point": -0.05, "spin–orbit": 0.0}, "dissociation_energy_of_MnCpF⁻_into_these_in_ωB97M-V_eV": 2.38}, {"ion pair": "e⁻ + MnCpF → MnCp⁺ + F⁻ + e⁻", "eV": {"ωB97M-V": 8.83, "PBE0-D3(BJ)": 8.82, "r²SCAN-D4": 8.97, "B2GP-PLYP-D3(BJ)": 8.82, "CCSD(T)": 8.94}, "agreement": "They agree on its sign, and span 0.15 eV (2% of ωB97M-V's).", "of_which_eV": {"zero-point": -0.03, "spin–orbit": 0.0}}]}], "notes": ["In ωB97M-V the lowest dissociative ionisation here is e⁻ + MnCpF → MnF⁺ + Cp + 2 e⁻, at 11.27 eV. It's the lowest in the other methods too.", "In ωB97M-V the lowest dissociative attachment here is e⁻ + MnCpF → MnF + Cp⁻, at 1.57 eV. It's the lowest in the other methods too."]}, "structures": [{"species": "MnCpF", "spin": "sextet", "⟨S²⟩_in_ωB97M-V": 8.76, "in_ωB97X-D3(BJ)": {"parts": [{"part": "Mn", "count": 1, "Hirshfeld_charge_e": 0.52, "Hirshfeld_spin": 4.6}, {"part": "Cp", "count": 1, "distances_Å": {"Mn–C": [2.341, 2.342, 2.342, 2.343, 2.343]}, "Hirshfeld_charge_e": -0.15, "Hirshfeld_spin": 0.27}, {"part": "F", "count": 1, "distances_Å": {"Mn–F": 1.829}, "Hirshfeld_charge_e": -0.37, "Hirshfeld_spin": 0.12}], "angles_degrees": {"Cp–Mn–F": [180]}, "zero_point_energy_eV": 2.322, "atoms_Å": "Mn 0.000 0.000 0.000; C -1.202 -1.991 0.274; C -0.140 -1.997 1.216; C 1.083 -2.017 0.497; C 0.777 -2.022 -0.889; C -0.635 -2.006 -1.027; H -2.258 -1.990 0.507; H -0.245 -2.002 2.292; H 2.074 -2.039 0.929; H 1.494 -2.050 -1.697; H -1.183 -2.019 -1.958; F 0.026 1.829 -0.011"}}, {"species": "MnCpF⁺", "spin": "quintet", "⟨S²⟩_in_ωB97M-V": 6.4, "spins_relaxed": ["singlet", "triplet", "quintet", "septet"], "starts_relaxed": {"by the learned potential": 58, "by DFT": 7}, "in_ωB97X-D3(BJ)": {"parts": [{"part": "Mn", "count": 1, "Hirshfeld_charge_e": 0.71, "Hirshfeld_spin": 4.15}, {"part": "Cp", "count": 1, "distances_Å": {"Mn–C": [2.209, 2.287, 2.292, 2.303, 2.311]}, "Hirshfeld_charge_e": 0.54, "Hirshfeld_spin": -0.3}, {"part": "F", "count": 1, "distances_Å": {"Mn–F": 1.75}, "Hirshfeld_charge_e": -0.25, "Hirshfeld_spin": 0.15}], "angles_degrees": {"Cp–Mn–F": [147]}, "zero_point_energy_eV": 2.316, "atoms_Å": "Mn 0.000 0.000 0.000; C -1.229 -1.931 0.115; C -0.192 -2.049 1.033; C 1.081 -2.019 0.309; C 0.812 -1.868 -1.039; C -0.629 -1.759 -1.180; H -2.289 -1.920 0.325; H -0.293 -2.160 2.105; H 2.059 -2.103 0.766; H 1.527 -1.803 -1.848; H -1.160 -1.598 -2.110; F -0.370 1.532 -0.761"}}, {"species": "MnCpF⁻", "spin": "septet", "⟨S²⟩_in_ωB97M-V": 12.0, "spins_relaxed": ["singlet", "triplet", "quintet", "septet"], "electronic_energies_of_other_low_spins_over_this_one_eV": {"quintet": {"ωB97M-V": -0.31, "PBE0-D3(BJ)": 0.02, "r²SCAN-D4": 0.07, "B2GP-PLYP-D3(BJ)": 0.06}}, "starts_relaxed": {"by the learned potential": 44, "by DFT": 7}, "in_ωB97X-D3(BJ)": {"parts": [{"part": "Mn", "count": 1, "Hirshfeld_charge_e": 0.04, "Hirshfeld_spin": 5.55}, {"part": "Cp", "count": 1, "distances_Å": {"Mn–C": [2.475, 2.56, 2.568, 2.734, 2.738]}, "Hirshfeld_charge_e": -0.59, "Hirshfeld_spin": 0.31}, {"part": "F", "count": 1, "distances_Å": {"Mn–F": 1.938}, "Hirshfeld_charge_e": -0.45, "Hirshfeld_spin": 0.14}], "angles_degrees": {"Cp–Mn–F": [117]}, "zero_point_energy_eV": 2.273, "atoms_Å": "Mn 0.000 0.000 0.000; C -1.208 -2.213 0.446; C -0.240 -1.987 1.456; C 1.041 -2.175 0.882; C 0.860 -2.556 -0.474; C -0.521 -2.579 -0.742; H -2.281 -2.142 0.569; H -0.441 -1.661 2.467; H 1.988 -2.068 1.395; H 1.649 -2.744 -1.191; H -0.979 -2.789 -1.700; F -0.328 1.103 1.559"}}], "notes_on_the_results": {"doubts": ["In the reference determinant of CCSD(T), MnCpF⁺ is a mixture of spins (⟨S²⟩ is 6.61, against 6.00 for a pure quintet), which makes CCSD(T) and B2GP-PLYP-D3(BJ) less sure.", "The methods disagree on the spin of MnCpF⁻: the quintet is lower in ωB97M-V, by up to 0.31 eV. The relaxed MnCpF⁻ is taken as the septet in every method.", "In ωB97M-V, MnCpF⁺ at the neutral's structure is a mixture of spins (⟨S²⟩ is 6.58, against 6.00 for a pure quintet), and no energy is corrected for that.", "In the reference determinant of CCSD(T), MnCpF⁻ at the neutral's structure is a mixture of spins (⟨S²⟩ is 6.82, against 6.00 for a pure quintet), which makes CCSD(T) and B2GP-PLYP-D3(BJ) less sure.", "In B2GP-PLYP-D3(BJ), MnCpF⁻ at the neutral's structure slid away from the electronic state that it started in.", "In ωB97M-V the relaxed MnCpF⁻ is 0.19 eV higher than at the neutral's structure, so it isn't that method's lowest form."]}, "run_times": ["ωB97X-D3(BJ) relaxations of a neutral species, with its vibrations, and its single points in four functionals and with spin–orbit coupling, and its ions at that structure, its Hartree–Fock orbitals and its dipole in small fields, in PySCF, 2 runs (11 to 12 atoms): 854 to 1,110 s each on 8 vCPUs (AMD EPYC, Intel Xeon).", "CCSD(T) in a quadruple-zeta basis, in PySCF, 6 runs (12 atoms): 1,745 to 3,124 s each on 32 vCPUs (AMD EPYC, Intel Xeon).", "search over the ions' shapes, conformers and spins, with the learned potential OrbMol-v2, 3 runs (10 to 12 atoms): 28 to 88 s each on 4 vCPUs (AMD EPYC).", "ωB97X-D3(BJ) relaxations of a cation, with its vibrations, and its single points in four functionals and with spin–orbit coupling, in PySCF, 2 runs (11 to 12 atoms): 729 to 1,980 s each on 8 vCPUs (AMD EPYC).", "ωB97X-D3(BJ) relaxations of an anion, with its vibrations, and its single points in four functionals and with spin–orbit coupling, in PySCF, 2 runs (11 to 12 atoms): 1,344 to 1,953 s each on 8 vCPUs (AMD EPYC).", "ωB97X-D3(BJ) relaxations of a neutral species, with its vibrations, and its single points in four functionals and with spin–orbit coupling, and its ions at that structure, its Hartree–Fock orbitals and its dipole in small fields, in PySCF, 3 runs (1 to 10 atoms): 14 to 519 s each on 4 vCPUs (AMD EPYC).", "CCSD(T) in a quadruple-zeta basis, in PySCF, 6 runs (2 to 10 atoms): 39 to 487 s each on 8 vCPUs (AMD EPYC, Intel Xeon).", "ωB97X-D3(BJ) relaxations of a cation, with its vibrations, and its single points in four functionals and with spin–orbit coupling, in PySCF, 3 runs (1 to 10 atoms): 10 to 537 s each on 4 vCPUs (AMD EPYC).", "ωB97X-D3(BJ) relaxations of an anion, with its vibrations, and its single points in four functionals and with spin–orbit coupling, in PySCF, 3 runs (1 to 10 atoms): 13 to 441 s each on 4 vCPUs (AMD EPYC).", "CCSD(T) in a quadruple-zeta basis, in PySCF, 6 runs (11 atoms): 1,083 to 2,750 s each on 16 vCPUs (AMD EPYC).", "CCSD(T) in a quadruple-zeta basis, in PySCF, 3 runs (1 atoms): 7 to 8 s each on 4 vCPUs (AMD EPYC)."]}